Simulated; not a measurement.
{"formula": "SrCr(AsO4)2", "space_group": "C2/m", "property": "electronic permittivity and Born charges", "method": {"name": "HSE06 perturbation theory, with the ions held, on the structure from r²SCAN+U (U = 1 eV on Cr), in its magnetic order and averaged over that order's domains", "program": "dft", "known_error": "In our tests of HSE06 on 15 magnetic insulators, beside four in which it gave no value or didn't finish, the electronic permittivity was typically 6% from the measured one, and no crystal's mean error was much over 10%, except in two compounds of Eu, whose values were 20 and 51% too high."}, "notes": ["The indices and the reflectance, at normal incidence, hold well below the gap and above the vibrations, and the polarisability is by Clausius and Mossotti's relation. A single permittivity is a mean over directions, and the single index and the reflectance follow from the mean electronic permittivity. The principal indices are listed lowest first, and the birefringence is their spread.", "Tensors have x along a and y in the plane of a and b, and a Born tensor is that of the atom at its site's listed position, with a row for each direction of the field. An element's sites are numbered in the structure's order.", "The structure's stability wasn't tested in HSE06.", "The remaining notes are on the crystal's structure and ground state.", "r²SCAN+U can choose the wrong magnetic order, or give one to a crystal that really has none."], "caution": "Some of these results are doubtful; see the notes after them.", "structure": {"cell": {"a": 7.956, "b": 5.403, "c": 7.424, "beta": 94.3}, "sites": [["Sr", "2a", 0, 0, 0], ["Cr", "2c", 0, 0, 0.5], ["As", "4i", 0.3734, 0, 0.7107], ["O", "4i", 0.2313, 0, 0.5265], ["O", "4i", 0.3058, 0, 0.9159], ["O", "8j", 0.0057, 0.2426, 0.307]], "relaxed_in": "r²SCAN+U (U = 1 eV on Cr)", "starting_structure": "a calculated one from the Alexandria database"}, "values": {"electronic_permittivity": 3.77, "refractive_index": 1.94, "principal_refractive_indices": [1.827, 1.92, 2.068], "birefringence": 0.241, "reflectance_below_the_gap": 0.102, "electronic_polarisability_Å3_per_formula_unit": 18.2, "electronic_permittivity_tensor": [[4.26, 0, 0.11], [0, 3.69, 0], [0.11, 0, 3.35]], "born_charges_e": [{"site": "Sr", "mean": 2.65, "tensor": [[2.38, 0, 0.16], [0, 2.29, 0], [-0.46, 0, 3.27]]}, {"site": "Cr", "mean": 5.1, "tensor": [[6.62, 0, -1.51], [0, 5.13, 0], [1.1, 0, 3.55]]}, {"site": "As", "mean": 4.19, "tensor": [[4.56, 0, 1.38], [0, 4.57, 0], [-0.34, 0, 3.44]]}, {"site": "O1", "mean": -2.24, "tensor": [[-4.21, 0, -1.4], [0, -1.18, 0], [-0.92, 0, -1.32]]}, {"site": "O2", "mean": -1.71, "tensor": [[-1.71, 0, 0.06], [0, -1.4, 0], [0.47, 0, -2.02]]}, {"site": "O3", "mean": -2.06, "tensor": [[-1.57, -0.94, 0.32], [-0.79, -2.85, 0.89], [0.24, 0.63, -1.76]]}]}, "ground_state": {"method": "r²SCAN+U", "program": "dft", "energy_above_hull_meV_per_atom": 50, "magnetic_order": "antiferromagnetic"}, "notes_on_the_results": {"notes": ["Where the gap without exact exchange is narrow or closed, as it is here, HSE06's electronic permittivity can be far off.", "The remaining notes are on the crystal's structure and ground state.", "In our tests on oxides of tetravalent or pentavalent Cr, so narrow a gap in r²SCAN with a U was typically a quarter of HSE06's. So it may be several times too narrow, though the only one that we could set against measurement was too wide."]}, "run_times": {"this_property": ["HSE06 single point (24 atoms, 36 k-points, spin-polarised): 14 min on 16 vCPUs (AMD EPYC).", "HSE06 DFPT permittivity and Born charges with their ground state (24 atoms, 36 k-points, further k-points of its own for the field's response, spin-polarised): 13 min on 32 vCPUs (AMD EPYC).", "Together these used 11 vCPU-hours."]}}